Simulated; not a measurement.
{"formula": "LiAg4F7", "space_group": "P1", "property": "effective masses", "method": {"name": "r²SCAN without spin–orbit coupling or phonons, as the bare bands' conductivity masses, averaged over each edge's carriers at 300 K", "program": "The DFT code and BoltzTraP2 26.3.1"}, "notes": ["A carrier's mass is the harmonic mean over directions.", "The distance to the next band is the least at one k-point, among the states within 0.1 eV of the edge.", "The moments are held in their order, which a real crystal may have lost at 300 K. Another order, even of nearly the same energy, can halve or double a heavy mass.", "Values are capped at 50 mₑ. A heavier mass is only rough, and the interpolation's noise can make it far too light.", "The remaining notes are on the crystal's structure and ground state.", "A non-collinear magnetic order, of which none was calculated, may be lower.", "r²SCAN can choose the wrong magnetic order, or give one to a crystal that really has none."], "caution": "Some of these results are doubtful; see the notes after them.", "structure": {"cell": {"a": 3.233, "b": 5.592, "c": 9.355, "alpha": 107.89, "beta": 93.15, "gamma": 99.45}, "sites": [["Li", "1a", 0, 0, 0], ["Ag", "1a", 0.0183, 0.1988, 0.4102], ["Ag", "1a", 0.1855, 0.4624, 0.8521], ["Ag", "1a", 0.3979, 0.8274, 0.6254], ["Ag", "1a", 0.6854, 0.5787, 0.2076], ["F", "1a", 0.0686, 0.2457, 0.1953], ["F", "1a", 0.4157, 0.7814, 0.0454], ["F", "1a", -0.0071, 0.1836, 0.6367], ["F", "1a", 0.3171, 0.8827, 0.3694], ["F", "1a", 0.4865, 0.2047, 0.9248], ["F", "1a", 0.7349, 0.5214, 0.4695], ["F", "1a", 0.8744, 0.7314, 0.794]], "relaxed_in": "r²SCAN", "starting_structure": "a calculated one from the Alexandria database"}, "values": {"electron_mass_mₑ": 17, "electron_masses_by_direction_mₑ": {"at 17° from b": 7.7, "at 18° from the normal to the ab plane": 23, "at 17° from the normal to the bc plane": "over 50"}, "electron_density_of_states_mass_mₑ": 13, "effective_density_of_conduction_states_at_300_K_per_cm3": 1.2e+21, "distance_to_the_next_conduction_band_of_its_spin_eV": 0.08, "hole_mass_mₑ": 22, "hole_masses_by_direction_mₑ": {"at 24° from [1−10]": 14, "at 7° from [110]": 18, "at 5° from the normal to the ab plane": "over 50"}, "hole_density_of_states_mass_mₑ": 16, "effective_density_of_valence_states_at_300_K_per_cm3": 1.7e+21, "distance_to_the_next_valence_band_of_its_spin_eV": 0.02}, "ground_state": {"method": "r²SCAN", "program": "dft", "energy_above_hull_meV_per_atom": 19, "magnetic_order": "antiferromagnetic"}, "notes_on_the_results": {"notes": ["Electrons: 7.67 mₑ at 17° from b, 23.0 at 18° from the normal to the ab plane and 140 at 17° from the normal to the bc plane, with a harmonic mean of 16.6. Their density-of-states mass, with all bands and valleys, is 13.3 mₑ. At the edge's own wavevector, the next band of its spin lies 0.13 eV higher. Among the states within 0.1 eV of the edge, that vertical distance falls to about 0.08 eV.", "Holes: 13.8 mₑ at 24° from [1−10], 18.4 at 7° from [110] and 90 at 5° from the normal to the ab plane, with a harmonic mean of 21.8. Their density-of-states mass, with all bands and valleys, is 16.3 mₑ. At the edge's own wavevector, the next band of its spin lies 0.13 eV lower. Among the states within 0.1 eV of the edge, that vertical distance falls to about 0.02 eV.", "HSE06 puts a band edge in another valley, so the masses may differ from these.", "The gap of these bands, 0.53 eV, is well under HSE06's, 1.75, so their edges may be other states than the real ones, or have other shapes.", "The magnetic cell is twice as large as the crystal's primitive cell. That folds the bands, so the next band can be the same one, brought from another wavevector.", "The remaining notes are on the crystal's structure and ground state.", "The crystal's relaxation moved far from the starting structure.", "Without a U, the gap in r²SCAN of a compound with moments on an open d shell can be several times too narrow."], "on_the_method": {"known_error": "We have no test on magnets or on bands as narrow as its electrons' and holes', whose masses depend strongly on the functional, and whose real carriers often hop as small polarons."}}, "run_times": {"this_property": ["r²SCAN single point with band energies, 5 runs (24 atoms, 140 k-points, spin-polarised): from 43 s (bands at 2 k-points) to 2.4 min (bands at 320 k-points) on 16 vCPUs, summing to 9.5 min.", "BoltzTraP2, band interpolation and Boltzmann transport (24 atoms, 20 bands, 315 irreducible k-points): 6 s on 4 vCPUs (Intel Xeon).", "Together these used 2.5 vCPU-hours."]}}